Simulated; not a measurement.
{"step": "CHCHC(O)CHCHC* + O* → CCHCHC(O)CHC* + OH*", "face": "Mo(110)", "about": "Part of a network of reactions for the thermal atomic layer deposition of Mo on itself. The slab was cut from the crystal at rev-vdW-DF2's lattice (a = 3.149 Å), and is 6.7 Å thick, with its lowest 50% of atoms held. In rev-vdW-DF2's tests of this slab with Cl, CO and an adatom, a finer k-mesh than the energies' moved an energy of adsorption by up to 0.03 eV (1.5%), a wider cell (where the site was the same) by 0.02 eV (0.8%), and more held layers by 0.02 eV (0.9%), where the percentages are of those energies' mean size. ", "method": "Plane-wave PAW DFT in our DFT code. rev-vdW-DF2 made the structures and vibrations, from starts that learned potentials proposed, and r²SCAN+rVV10, optB88-vdW and RPBE are single points on those structures. optB88-vdW is close kin to rev-vdW-DF2, so their agreement shows little, and RPBE has no dispersion, so it binds large fragments too weakly. A star marks what is adsorbed. Each fragment is alone in its cell on a clean face, where a film that grows is crowded and rough. Energies are electronic, with no zero-point energy unless they say so. The slab is Mo64, with its lowest 32 atoms held, in a cell of 1.12 nm² by 22.5 Å, with a dipole correction. Its k-mesh is 2×2 shifted for structures and 3×3 for energies, which are extrapolated from a Gaussian smearing of 0.2 eV. Each energy had a search for lower electronic states. rev-vdW-DF2's also tested for a magnet, and the other methods have spin only where it found one. Wavenumbers are with the slab held still, so by the reduced mass the stretch of a bond to one of its atoms is too low, by up to about half where that atom is much the lighter. Reactants and products are each at their lowest found, and apart, from runs that aren't among those timed here. Atoms count as bonded within 1.22 times the sum of their covalent radii plus 0.1 Å, and hollows of different stacking aren't told apart.", "search": "The learned potential PET-MAD began 18 scans and 40 guesses with the bonds half made, and refined the lowest, which it also tried at 24 other places. Another learned potential climbed from 32 copies of the lowest tops. DFT tried 2 of the lowest paths, and a lower one may exist. Moves between sites and conformers are taken to be faster than the step. One calculator jumped between all these structures, which is the likely cause of any warning on its trajectory's energy.", "known_errors": ["Against 15 barriers of small molecules on Ru, Rh, Ir and NiAl, derived from measurements (three are those of functionals that match molecular beams, one of them RPBE), the mean absolute error was 0.41 eV (46% of the mean size) in rev-vdW-DF2, 0.50 (55%) in r²SCAN+rVV10, 0.35 (39%) in optB88-vdW and 0.16 (18%) in RPBE. On average rev-vdW-DF2 put the 7 from the gas 0.56 eV (77%) too low, the 5 splittings on the surface 0.29 eV (31%) too low and the 3 recombinations 0.28 eV (22%) too high. In rev-vdW-DF2, 29 differences between them of over 0.2 eV (0.87 on average) were 58% off, and 86% had the right sign. So rev-vdW-DF2 missed our pass mark (0.2 eV and 25%, with differences under 50% off and 85% right in sign). RPBE met it. Trends between faces are barely tested. No measured case had a halogen, a precursor or a large ligand, or was on Mo or a silicide.", "A random 162 steps were searched again on PET-MAD alone, about three times as hard and from another seed. In rev-vdW-DF2 its top was over 0.1 eV lower (about 14% of a typical barrier) in 24, and that much higher in 11. Only 10 of the lower ones were converged saddles that lead to the products, and those were at most 0.5 eV lower.", "As a test of the program alone, VASP made r²SCAN+rVV10 single points on the same structures for 1099 steps of smaller fragments without spin. Its barriers differed from our DFT code's by a mean 0.004 eV (0.6% of their mean size), and by at most 0.03."], "outcome": "The top is a saddle that was converged on DFT's forces, with a negative curvature along its mode. DFT relaxations from its two sides gave the structures before and after it. Those could stop at 0.05 eV/Å, so either may be a shelf and no true minimum.", "top_above_the_reactants_eV": {"rev-vdW-DF2": 1.57, "r²SCAN+rVV10": 1.63, "optB88-vdW": 1.61, "RPBE": 1.63, "range": "0.06 eV, 4% of their mean size (0.06 eV without RPBE)"}, "reaction_energy_eV": {"rev-vdW-DF2": 0.9, "r²SCAN+rVV10": 0.89, "optB88-vdW": 0.9, "RPBE": 0.91, "range": "0.02 eV, 2% of their mean size (0.01 eV without RPBE)", "signs": "agree"}, "rates": {"about": "By transition-state theory, at kT/h over the highest in free energy of the top and the two sides, with no tunnelling, diffusion or count of equivalent paths. Where two fragments meet, a constant is per site, and is to be multiplied by both coverages. The adsorbate's atoms vibrate harmonically on a rigid slab, with imaginary modes and those under 50 cm⁻¹ raised to that, which understates the entropy of what is loosely bound.", "°C": [200, 300, 400], "forward": {"rev-vdW-DF2_zero_point_change_to_the_top_eV": -0.09, "rev-vdW-DF2_prefactor_over_the_top_at_300_°C_per_s": "7.2e+12", "log10_rate_constant_per_s": {"rev-vdW-DF2": [-2.9, -0.1, 1.8], "r²SCAN+rVV10": [-3.6, -0.7, 1.4], "optB88-vdW": [-3.3, -0.5, 1.5], "RPBE": [-3.6, -0.7, 1.3], "range": [0.7, 0.6, 0.5], "range_without_RPBE": [0.7, 0.6, 0.4]}}, "backward": {"rev-vdW-DF2_zero_point_change_to_the_top_eV": -0.11, "rev-vdW-DF2_prefactor_over_the_top_at_300_°C_per_s": "4.5e+12", "log10_rate_constant_per_s": {"rev-vdW-DF2": [6.7, 7.7, 8.5], "r²SCAN+rVV10": [6.0, 7.1, 8.0], "optB88-vdW": [6.3, 7.5, 8.2], "RPBE": [6.2, 7.3, 8.1], "range": [0.7, 0.6, 0.5], "range_without_RPBE": [0.7, 0.6, 0.5]}}}, "in_rev-vdW-DF2": {"apart": {"CHCHC(O)CHCHC*": "C to 3 Mo (×2); C to 1 Mo (×2); C to 2 Mo (×2); O to 2 Mo", "O*": "O to 3 Mo", "CCHCHC(O)CHC*": "C to 3 Mo (×2); C to 1 Mo (×3); O to 2 Mo; C to 2 Mo", "OH*": "O to 3 Mo"}, "along_the_path": {"before": {"eV_against_the_top_on_the_structures_mesh": -1.2, "parting_C10–H11_Å": 1.1, "forming_H11–O12_Å": 2.25, "bonded": "C to 3 Mo (×2); C to 1 Mo (×4); O to 2 Mo; O to 3 Mo"}, "top": {"eV_against_the_top_on_the_structures_mesh": 0.0, "parting_C10–H11_Å": 1.58, "forming_H11–O12_Å": 1.18, "bonded": "C to 3 Mo (×2); C to 1 Mo (×4); O to 2 Mo; H to 1 Mo; O to 3 Mo"}, "after": {"eV_against_the_top_on_the_structures_mesh": -0.41, "parting_C10–H11_Å": 2.94, "forming_H11–O12_Å": 0.97, "bonded": "C to 3 Mo (×2); C to 1 Mo (×4); O to 2 Mo; O to 3 Mo"}}, "at_the_top": {"bonds_to_the_slab_Å": {"C1–Mo(s)": [2.09, 2.13, 2.16], "C2–Mo(s)": [2.46], "C4–Mo(s)": [2.35], "C6–Mo(s)": [2.48], "O7–Mo(s)": [2.1, 2.13], "C8–Mo(s)": [2.35], "C10–Mo(s)": [2.12, 2.16, 2.22], "H11–Mo(s)": [2.0], "O12–Mo(s)": [2.11, 2.16, 2.21]}, "own_bonds_Å": {"C1–C2": 1.43, "C2–C4": 1.46, "C4–C6": 1.41, "C6–O7": 1.37, "C6–C8": 1.47, "C8–C10": 1.43, "H11–O12": 1.18}, "bader_charge_e": -3.28, "bader_charges_e": {"C1": -0.79, "C2": -0.14, "C4": -0.15, "C6": 0.41, "O7": -1.1, "C8": -0.13, "C10": -0.86, "O12": -1.11}, "work_function_eV": {"clean": 4.84, "with_it": 4.48}, "d_band_centre_of_the_bonded_atoms_when_clean_eV": -0.21, "largest_move_of_a_slab_atom_Å": 0.28, "wavenumbers_cm-1": "1305i 164 188 255 298 309 329 355 383 399 437 447 465 492 511 545 554 624 723 740 777 804 861 942 989 1131 1144 1177 1231 1307 1318 1442 1544 2968 3018 3079", "structure_Å": "C1 0.00 0.00 1.36; C2 1.17 -0.13 2.17; H3 1.50 0.72 2.79; C4 1.89 -1.37 2.45; H5 2.81 -1.30 3.03; C6 1.42 -2.66 2.13; O7 0.14 -2.78 1.64; C8 2.12 -3.94 2.26; H9 2.87 -4.06 3.05; C10 1.58 -5.01 1.48; H11 2.16 -6.43 1.86; O12 2.67 -7.42 1.47; Mo(s) -0.66 -1.53 0.10; Mo(s) 2.21 -9.19 0.23; Mo(s) 1.33 1.02 0.00; Mo(s) 2.39 -1.52 0.16; Mo(s) 0.21 -4.15 0.05; Mo(s) 3.09 -4.11 0.12; Mo(s) 1.23 -6.58 0.10; Mo(s) 4.10 -6.80 0.06"}}, "run_times": ["a search for a fragment's poses with the learned potential PET-MAD (75 atoms): 641 s on 16 vCPUs (Intel Xeon).", "a search for a step's saddles with the learned potential PET-MAD (76 atoms): 1,038 s on 16 vCPUs (Intel Xeon).", "rev-vdW-DF2 search for a saddle and its ends in our DFT code, with the learned potential PET-MAD choosing the steps (76 atoms): 1,074 s on 16 vCPUs (Intel Xeon).", "rev-vdW-DF2 relaxation of a slab in our DFT code (64 atoms): 29 s on 16 vCPUs (AMD EPYC).", "rev-vdW-DF2 single point on a slab in our DFT code, with a search for lower electronic states, 3 runs (64 to 76 atoms): 19 to 491 s each on 16 vCPUs (AMD EPYC, Intel Xeon).", "r²SCAN+rVV10 single point on a slab in our DFT code, with a search for lower electronic states, 2 runs (64 to 76 atoms): 123 to 458 s each on 16 vCPUs (AMD EPYC, Intel Xeon).", "optB88-vdW single point on a slab in our DFT code, with a search for lower electronic states, 2 runs (64 to 76 atoms): 37 to 86 s each on 16 vCPUs (AMD EPYC, Intel Xeon).", "RPBE single point on a slab in our DFT code, with a search for lower electronic states, 2 runs (64 to 76 atoms): 32 to 62 s each on 16 vCPUs (AMD EPYC, Intel Xeon).", "searches for saddles and their ends with a learned potential, and not DFT (76 atoms): 13 s on one shared H100.", "rev-vdW-DF2 force constants of an adsorbate by finite differences in our DFT code, 2 runs (76 atoms): 756 to 953 s each on 16 vCPUs (Intel Xeon)."]}